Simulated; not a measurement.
{"formula": "BaPdSn6", "space_group": "P4/mmm", "property": "Mössbauer parameters", "of": {"nucleus": "119Sn"}, "method": {"name": "r²SCAN", "program": "dft", "known_error": "In our tests its isomer shifts missed 27 measured ones by 0.12 mm/s on average, and its splittings were typically a quarter off, and too large for tin(II)."}, "notes": ["The parameters are for atoms at rest. Velocities are for the γ ray of 23.87 keV. The splitting has the sign of eQVzz, for the excited level's tabulated quadrupole moment Q of −132 mb (Stone, IAEA, INDC(NDS)-0833, 2021). A site's number counts its element's sites in the structure's order.", "The isomer shift is against CaSnO₃ or SnO₂, from the density at the nucleus by a straight line that is fitted to the measured shifts of 27 sites. How well it ranks similar crystals hasn't been tested.", "Spin–orbit coupling is left out, which can move the gradients at and beside Sn. In our tests it moved some heavy elements' by next to nothing, and Bi's in Bi₂Se₃ by over half.", "The remaining notes are on the crystal's structure and ground state.", "r²SCAN puts grey tin, the reference for Sn, about 0.1 eV per atom too far below white tin, the metal (against the real difference in Mehl et al., arXiv:2010.07168). So a metal's formation energy can be about 0.1 eV too high for each Sn atom, as our fit to measured intermetallics also finds, with a wide scatter. That changes its energy above the hull only where elemental Sn is a competing phase."], "values": {"sites": {"Sn1": {"isomer_shift_mm_per_s": 2.41, "quadrupole_splitting_mm_per_s": -0.85, "Vzz_1e21_V_per_m2": 10.2, "asymmetry": 0, "Vzz_axis": "along c (towards a neighbouring Sn)"}, "Sn2": {"isomer_shift_mm_per_s": 2.65, "quadrupole_splitting_mm_per_s": -0.54, "Vzz_1e21_V_per_m2": 6.44, "asymmetry": 0.31, "Vzz_axis": "at right angles to c"}}, "mean_isomer_shift_mm_per_s": 2.57}, "structure": {"cell": {"a": 4.811, "c": 10.072}, "sites": [["Ba", "1a", 0, 0, 0], ["Pd", "1b", 0, 0, 0.5], ["Sn", "2h", 0.5, 0.5, 0.1551], ["Sn", "4i", 0, 0.5, 0.3439]], "relaxed_in": "r²SCAN", "starting_structure": "a calculated one from the Alexandria database"}, "ground_state": {"method": "r²SCAN", "program": "dft", "energy_above_hull_meV_per_atom": 135, "magnetic_order": "none"}, "notes_on_the_results": {"notes": ["By Löwdin's projections, Sn1's valence shell holds 1.49 s and 2.70 p electrons, of which the p orbital along the axis of Vzz holds 0.81 electrons, and the two across it 0.94 each on average; Sn2's valence shell holds 1.60 s and 2.40 p electrons, of which the p orbital along the axis of Vzz holds 0.72 electrons, and the two across it 0.84 each on average. These counts move charge from anions to cations, so they compare only between sites with like neighbours, and to about 0.03 electron. In our tests an imbalance of under 0.2 electron followed the gradient poorly. In a few test crystals an s electron was worth about +3.6 mm/s of shift, and a p electron −0.4."]}, "run_times": {"this_property": ["r²SCAN single point with electric field gradients (8 atoms, 1,690 k-points): 16 s on 16 vCPUs (Intel Xeon).", "r²SCAN single point with electric field gradients (8 atoms, 784 k-points): 28 s on 4 vCPUs (Intel Xeon).", "r²SCAN single point (8 atoms, 384 k-points): 31 s on 4 vCPUs (Intel Xeon).", "Together these used 8.2 vCPU-minutes."]}}